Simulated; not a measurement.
{"formula": "HfTiO4", "space_group": "Cmmm", "property": "relaxed structure and formation energy", "method": {"name": "r²SCAN", "program": "dft", "known_error": "On oxides and halides in our tests, it missed measured formation enthalpies by 0.07 eV per atom and volumes by 1% on average. Its competing phases and elements may have used any of our builds. Put on one zero, their energies agreed within 0.13 meV per atom in nine of ten, but about one magnetic run in fifty ended in another state."}, "notes": ["A learned potential took the relaxation's first steps, and DFT finished it. No distortion of lower symmetry was looked for, except any that an order of spins or orbitals brings, so the crystal may be unstable against one.", "The values with spin–orbit coupling rest on a further run, with no atom moved. All the others leave it out.", "The hull is built from a list of measured and predicted phases of these elements, in the same method. Most of those were relaxed by a learned potential and then loosely by DFT, which in a few left the potential's cell as it was.", "In our tests the cohesive energies of 22 transition metals missed by 0.4 eV per atom on average, and a compound carries its elements' errors in proportion.", "A label such as O1 counts that element's sites, in the structure's order.", "The formation energy is relative to hcp Hf, ω-Ti (lower in r²SCAN than its usual form) and O₂ molecules.", "The gap in r²SCAN is typically 20 to 30% too narrow, by our tests."], "values": {"formation_energy_eV_per_atom": -3.503, "energy_above_hull_meV_per_atom": 61, "cohesive_energy_eV_per_atom": 7.24, "band_gap_eV": 2.54, "gap_is_direct": false, "least_direct_gap_eV": 2.65, "density_g_per_cm3": 7.01, "volume_Å3_per_atom": 11.47, "magnetic_order": "none", "formation_energy_with_spin_orbit_eV_per_atom": -3.502, "band_gap_with_spin_orbit_eV": 2.54, "least_direct_gap_with_spin_orbit_eV": 2.65, "dimensions_of_bonding": 3, "is_polar": false, "nearest_neighbours_Å": {"Ti–O": 1.96, "Hf–O": 2.06}, "neighbours": {"Hf": "6 O (4 at 2.06 and 2 at 2.09 Å) [HfO₆ octahedron, angles 83 to 97°]", "Ti": "6 O (2 at 1.96 and 4 at 1.99 Å) [TiO₆ octahedron, angles 78 to 102°]", "O1": "1 Ti at 1.96 Å and 2 Hf at 2.06 Å", "O2": "2 Ti at 1.99 Å and 1 Hf at 2.09 Å"}, "shortest_distances_of_other_pairs_Å": {"Hf–Hf": 3.1, "Ti–Ti": 3.1, "Hf–Ti": 3.66}, "lowest_mixture_of_other_formulas": [{"formula": "HfO2", "space_group": "P2_1/c", "share_of_atoms": 0.5, "formation_energy_eV_per_atom": -3.802, "structure_is_from": "the Materials Project"}, {"formula": "TiO2", "space_group": "I4_1/amd", "share_of_atoms": 0.5, "formation_energy_eV_per_atom": -3.326, "structure_is_from": "the Materials Project"}], "energy_above_that_mixture_meV_per_atom": 61}, "measured": ["Measured on HfTiO4 (Pbcn): density 7.21 g/cm³.", "Measured on HfTiO4 (orthorhombic alpha-PbO2 type, disordered, Pbcn): formation enthalpy -2034 kJ/mol (powder, 298 K, oxide-melt solution calorimetry with tabulated oxide enthalpies).", "Measured on HfTiO4 (orthorhombic, Pbcn): optical gap 3.42 eV (film, annealed, indirect allowed transition, XPS Hf:Ti 0.38:0.62, optical absorption).", "Measured on HfTiO4 (orthorhombic, Pbcn): optical gap 3.42 eV (nanostructure, nanocrystalline sputtered film, allowed indirect transition, optical transmission)."], "structure": {"cell": {"a": 6.633, "b": 6.692, "c": 3.101}, "sites": [["Hf", "2a", 0, 0, 0], ["Ti", "2c", 0.5, 0, 0.5], ["O", "4h", 0.205, 0, 0.5], ["O", "4i", 0, 0.3129, 0]], "relaxed_in": "r²SCAN", "before_relaxation": {"source": "a calculated one from the Alexandria database", "space_group": "Cmmm", "cell": {"a": 6.685, "b": 6.741, "c": 3.116}, "sites": [["Hf", "2a", 0, 0, 0], ["Ti", "2c", 0.5, 0, 0.5], ["O", "4h", 0.2038, 0, 0.5], ["O", "4i", 0, 0.3124, 0]]}}, "notes_on_the_results": {"notes": ["Through its 6 O, Hf shares edges with 2 Hf, and corners with 8 Ti. Through its 6 O, Ti shares edges with 2 Ti, and corners with 8 Hf.", "Another structure of this formula, one from the Materials Project in space group P1, lies 32 meV per atom below the crystal. That structure has a formation energy of −3.535 eV per atom and 11.2 Å³ per atom, and is listed with 24 atoms in its primitive cell. On its own mesh of k-points, that structure's gap is 3.4 eV in r²SCAN.", "The TiO₂ in the mixture lies 14 meV per atom below its usual form, which is in space group P4_2/mnm (COD 9001681).", "No moments survive from a start with parallel spins.", "The band gap is indirect, from Γ to the zone-boundary point k = (0, 1, 0). The least direct gap lies at Γ. Here k is in the reciprocal axes of the conventional cell."]}, "run_times": {"relaxation_and_ground_state": ["The learned potential PET-MAD, first guess at the structure, which DFT may not use (6 atoms): 15 s on 4 vCPUs (Intel Xeon).", "r²SCAN single point, 3 runs (6 atoms): from 7 s (128 k-points, spin-polarised) to 7 s (90 k-points) on 4 vCPUs, summing to 21 s.", "r²SCAN relaxation (6 atoms, 128 k-points, 5 steps): 6 s on 4 vCPUs (AMD EPYC).", "r²SCAN single point with band energies, 2 runs (6 atoms, 128 k-points): 5 s (bands at 8 k-points) and 7 s (bands at 154 k-points) on 4 vCPUs (AMD EPYC).", "r²SCAN+SOC single point with band energies (6 atoms, 90 k-points, bands at 10 k-points): 12 s on 4 vCPUs (Intel Xeon).", "Together these used 4.4 vCPU-minutes."]}}